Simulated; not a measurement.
{"property": "capture of carriers at a defect's level", "host": "wurtzite GaN", "formula": "GaN", "space_group": "P6_3mc", "defect": "Si on a site of N", "symbol": "Si_N", "level": "(+3/+2)", "series": ["Capture at the levels of Si_N in wurtzite GaN", "Capture at the (+3/+2) level of Si_N in wurtzite GaN, alone and with a neighbouring defect", "Capture at the (+3/+2) level of defects on a site of N in wurtzite GaN", "Capture at the (+3/+2) level of Si on an anion's site, in several hosts"], "method": "Every value is calculated by DFT, and not measured, in our plane-wave PAW DFT code. Each is under its method's name: the screened hybrid HSE06; DD-r²SCAN, which is r²SCAN with a share of 1/ε∞ = 0.184 of unscreened exact exchange; the middle-range hybrid HISS; or plain r²SCAN, whose gap is too narrow. The cell has 156 sites, on r²SCAN's lattice, with one mean-value k-point and smooth cutoffs centred on 480 eV (HSE06 and HISS) and 510 eV (DD-r²SCAN and r²SCAN). Each charge's start came from a search of many sites, shapes and spins in r²SCAN and HSE06. HSE06 relaxed those starts. To find two states that a downhill path joins, one charge's structure is then given the other charge and relaxed. Each method relaxed both states at those spins, and followed each along the line through the minima, with closed shells kept unpolarised. Lower electronic states were searched for at both minima's structures, and not at the other points. The points take a looser SCF tolerance than the default, which moved a test's energy by under 0.2 meV. Where the carrier leaves its orbital on the defect, the difference of the two curves is extended as a straight line. Levels have Kumagai and Oba's correction (Phys. Rev. B 89, 195205), and count from that method's own band edges. The ions beyond the cell are added, as a second vibration that a point charge displaces, to the relaxation energies, Huang–Rhys factors, light, barriers and cross-sections. Cross-sections follow Alkauskas, Yan and Van de Walle (Phys. Rev. B 90, 075202), on each method's anharmonic curves. All take HSE06's electron–phonon coupling with the bands within 26 meV of the edge, uncorrected for the cell's charge, and a point charge's Sommerfeld factor at HSE06's harmonic mean mass. That analysis is by our own code. There is no spin–orbit coupling, dispersion term, vibrational entropy or narrowing of the gap by vibrations.", "lab_check": {"result": "This kind missed most of the marks that were set before it was compared with measurements. Only its levels passed. The figures are HSE06's, mostly for Si, Ge and GaN, and no gate oxide or silicon nitride was checked.", "levels": "Passed in HSE06 and DD-r²SCAN, and missed in the other two. 55 of 57 were found, and missed by 0.13 eV on average (10% of the gap), and by up to 0.67. DD-r²SCAN's missed by 0.13, HISS's by 0.18 and r²SCAN's by 0.28. Differences within a host missed by 0.14 eV, which is 90% of their mean size, though those over 0.2 eV had the right sign in 93% of pairs. The only three in oxides (Ga₂O₃ and ZnO) were all about 0.4 eV too shallow (34 to 71% of their depth). HSE06's gaps of GaN and AlN are 8% too narrow, and the other hybrids' 5 to 16% too wide. Oxides' gaps may be further off.", "relaxation_energies": "Missed. 20 were too large by 0.17 eV on average (53% of the measured mean), as an offset and not a factor, and the other hybrids' were larger still. In GaN about 0.07 eV of that comes from how the measured ones are defined. Changes within a host were good to 28%, and those over 0.1 eV had the right sign in 96% of pairs. Ten phonon energies were 37% too low, largely as they leave out the ions beyond the cell.", "light": "Missed. All 16 energies were too low, by 0.45 eV on average (17%; DD-r²SCAN's missed by 12% and HISS's by 11%) and by up to 1.3 in ZnO, though changes over 0.2 eV within a host all had the right sign. Ten widths in GaN were within 11% on average, but their order was unreliable.", "cross_sections": "Missed badly. 30 of 44 got a value. The 16 that release under three times their relaxation energy were off by a median factor of 10, and by up to 10⁵. The other 14 were off by a median factor of about 6,000, and by up to 10¹⁰ or more, nearly all too low, as were all 7 at attractive centres.", "barriers": "Missed. The cross-sections' own had a value for only 11, which missed by 0.02 eV on average, or as much as their size. Of the 16 classical barriers on the curves, 8 were under 0.1 eV, and the rest were 0.12 to 2.3 eV. So a high barrier or a small cross-section here doesn't show that the real capture is slow."}, "known_error": "A random sample, of 69 levels of 25 defects, was repeated in HSE06 in a cell about twice as large, at one k-point. In gaps over 2 eV the levels moved by 0.3% of the gap on average, the relaxation energies by 1.5% of their mean and the barriers by 5% of theirs. In narrower gaps those were 1.3%, 7% and 27%, the last mostly in a few cases. Cross-sections typically moved under twofold, but at worst by over 10⁵ (in Ge). By the later, fuller set of those repeats, about one in nine distances between the minima, and one in seven Huang–Rhys factors, moved by 10% or more. Searching 26 crossings in all coordinates changed their barriers by about 20% of their mean, and lowered 5 by over 0.1 eV. In a small cell, VASP's HSE06 repeated 172 sums of the two relaxation energies to 0.3% of their mean in the wider gaps, and to 0.5% in the narrower. In one more it ended in another electronic state, and was 55% higher. A barrier that rests on an extended curve is rough. Searching 47 defects again, with three times the random moves, found a state that was over 0.1 eV lower at 5 of their 154 stable charges (3%), all in oxides.", "definitions": "Q is the mass-weighted distance along the straight line from the higher charge's minimum (x = 0) to the lower's (x = 1). A charge's relaxation energy is its energy at the other's structure above its own minimum. Its phonon energy is from the cell's curvature along Q about that minimum, and its Huang–Rhys factor counts the phonons in its relaxation. A barrier on the curves is the least classical energy at which the two states meet, with the carrier at its band's edge. Tunnelling or a crossing off the line can make a real activation energy far lower, and a repulsive centre's field adds to it. Marcus's is (released − λ)²/4λ, for the mean relaxation energy λ, where the two are within twofold. A capture is inverted if it releases more than the final charge's relaxation energy. Light's energies are vertical ones, between the level and that band's edge. They're given where they lie in the gap and both charges keep the carrier on the defect, and don't show that it glows. A width is at half height, for a Gaussian. It takes one vibration along the line for all those in the cell, and so is narrower than they would give wherever soft and stiff ones both take part. A cross-section is for direct capture by many phonons alone, into one final structure, and is the coefficient over √(3kT/m), with the density-of-states mass. It leaves out capture through excited or hydrogen-like states, other vibrations, Auger capture and light, so a real one can be far larger. The carrier is taken to be in its band, though many oxides trap holes by themselves. A host's atom between the sites, with an empty site beside it, has sometimes just swung aside by about 1 Å, with its bonds whole. A small v is a vacancy.", "notes_with_values_in_HSE06_unless_they_name_another_method": ["Some of these results are doubtful; see the notes after them."], "band_gap_eV": {"HSE06": 3.21, "DD-r²SCAN": 3.69, "HISS": 4.06, "r²SCAN": 2.36}, "level_above_valence_band_eV": {"HSE06": 1.48, "DD-r²SCAN": 1.63, "HISS": 1.83, "r²SCAN": 0.84}, "distance_between_the_minima_u½Å": {"HSE06": 2.87, "DD-r²SCAN": 2.82, "HISS": 2.57, "r²SCAN": 2.82}, "longest_move_of_an_atom_Å": {"HSE06": 0.19, "DD-r²SCAN": 0.19, "HISS": 0.18, "r²SCAN": 0.19}, "part_of_each_relaxation_energy_from_ions_beyond_the_cell_eV": 0.14, "states": [{"charge": 3, "net_spin_μB": 0, "structure_in_HSE06": "One Ga lies between the sites, with 1 N at 1.93 Å, 1 Si at 2.17 Å and 3 Ga at 2.46 to 2.57 Å. One Si lies between the sites, with 3 N at 1.75 to 1.84 Å and 3 Ga at 2.17 to 2.56 Å. A 4-fold site of N is empty, 1.22 Å from the Ga and 2.31 Å from the Si. A 4-fold site of Ga is empty, 1.24 Å from the Ga and 1.16 Å from the Si. The two empty sites are 1.95 Å apart. Those two atoms are 2.17 Å apart.", "relaxation_energy_eV": {"HSE06": 0.63, "DD-r²SCAN": 0.64, "HISS": 0.68, "r²SCAN": 0.57}, "phonon_energy_meV": {"HSE06": 22, "DD-r²SCAN": 23, "HISS": 26, "r²SCAN": 21}, "Huang_Rhys_factor": {"HSE06": 23.0, "DD-r²SCAN": 23.0, "HISS": 22.0, "r²SCAN": 21.0}}, {"charge": 2, "net_spin_μB": 1, "structure_in_HSE06": "One Ga lies between the sites, with 1 N at 2.03 Å, 1 Si at 2.16 Å and 3 Ga at 2.35 to 2.61 Å. One Si lies between the sites, with 3 N at 1.75 to 1.88 Å and 3 Ga at 2.16 to 2.56 Å. A 4-fold site of N is empty, 1.03 Å from the Ga and 2.29 Å from the Si. A 4-fold site of Ga is empty, 1.31 Å from the Ga and 1.17 Å from the Si. The two empty sites are 1.95 Å apart. Those two atoms are 2.16 Å apart.", "relaxation_energy_eV": {"HSE06": 0.64, "DD-r²SCAN": 0.66, "HISS": 0.7, "r²SCAN": 0.6}, "phonon_energy_meV": {"HSE06": 23, "DD-r²SCAN": 23, "HISS": 26, "r²SCAN": 22}, "Huang_Rhys_factor": {"HSE06": 23.0, "DD-r²SCAN": 24.0, "HISS": 22.0, "r²SCAN": 22.0}}], "electron_capture": {"reaction": "Si_N(+3) + e⁻ → Si_N(+2)", "centre": "attractive", "energy_released_eV": {"HSE06": 1.74, "DD-r²SCAN": 2.07, "HISS": 2.23, "r²SCAN": 1.53}, "barrier_rests_on_an_extended_curve_in": "HSE06, HISS and r²SCAN", "Marcus's_barrier_eV": {"HSE06": 0.48, "DD-r²SCAN": 0.77, "HISS": 0.86, "r²SCAN": 0.38}, "emitted_light_eV": {"HSE06": 1.09, "DD-r²SCAN": 1.41, "HISS": 1.53, "r²SCAN": 0.93}, "its_width_at_0_K_eV": {"HSE06": 0.37, "DD-r²SCAN": 0.37, "HISS": 0.39, "r²SCAN": 0.36}, "absorbed_light_that_frees_the_carrier_eV": {"HSE06": 2.36, "DD-r²SCAN": 2.7, "HISS": 2.91, "r²SCAN": 2.1}, "doubts_on_the_cross_section": "The coupling along the line is very weak, as it is where symmetry forbids it, so other vibrations, or a band just past the edge, may carry the capture. An attractive centre often captures much faster through its hydrogen-like states.", "direct_multiphonon_cross_section_at_300_K_cm²": {"HSE06": 4.6e-21, "DD-r²SCAN": 1.5e-23, "HISS": 2.1e-24, "r²SCAN": 5.2e-20}, "its_range_among_the_hybrids_in_decades": 3.3, "in_HSE06": {"coupling_eV_per_u½Å": 0.0009, "coupling_taken_at": "Si_N(+2)", "Sommerfeld_factor_at_300_K": 22.0, "coefficient_at_300_K_cm³_per_s": 1.2e-13, "cross_section_cm²": {"150 K": 9.8e-22, "450 K": 2.2e-20}, "its_activation_energy_near_300_K_eV": 0.09}}, "hole_capture": {"reaction": "Si_N(+2) + h⁺ → Si_N(+3)", "centre": "repulsive", "energy_released_eV": {"HSE06": 1.48, "DD-r²SCAN": 1.63, "HISS": 1.83, "r²SCAN": 0.84}, "barrier_on_the_curves_eV": {"r²SCAN": 0.04}, "Marcus's_barrier_eV": {"HSE06": 0.28, "DD-r²SCAN": 0.37, "HISS": 0.48, "r²SCAN": 0.03}, "emitted_light_eV": {"HSE06": 0.85, "DD-r²SCAN": 0.99, "HISS": 1.15, "r²SCAN": 0.27}, "its_width_at_0_K_eV": {"HSE06": 0.36, "DD-r²SCAN": 0.36, "HISS": 0.38}, "absorbed_light_that_frees_the_carrier_eV": {"HSE06": 2.12, "DD-r²SCAN": 2.28, "HISS": 2.53, "r²SCAN": 1.44}, "doubts_on_the_cross_section": "A point charge overstates the repulsion of so heavy or weakly screened a carrier.", "direct_multiphonon_cross_section_at_300_K_cm²": {"HSE06": 7.7e-23, "DD-r²SCAN": 9.1e-24, "HISS": "under 1e-24", "r²SCAN": 4.5e-20}, "in_HSE06": {"coupling_eV_per_u½Å": 0.0069, "coupling_taken_at": "Si_N(+3)", "Sommerfeld_factor_at_300_K": 7.2e-05, "coefficient_at_300_K_cm³_per_s": 7.7e-16, "cross_section_cm²": {"150 K": "under 1e-24", "450 K": 1.1e-21}, "its_activation_energy_near_300_K_eV": 0.17}}, "agreement_between_methods": {"the_level_lies": {"in the gap's lower half": "HSE06, DD-r²SCAN, HISS and r²SCAN"}, "the_lower_barrier_on_the_curves_is": {"the hole's": "HSE06, DD-r²SCAN, HISS and r²SCAN"}, "the_electron's_capture_is": {"inverted": "HSE06, DD-r²SCAN, HISS and r²SCAN"}, "the_hole's_capture_is": {"inverted": "HSE06, DD-r²SCAN, HISS and r²SCAN"}, "range_of_λ_among_the_hybrids_as_percent_of_its_mean": 8}, "atoms_in_HSE06": {"orbital_that_takes_the_carrier": "By Löwdin's projections at x = 0.5 and one k-point, which can make like atoms differ, it has 37% on Ga1 (mostly p), 11% on Ga2 (mostly p), 11% on Ga3 (mostly p), 6% on N5 (mostly p) and 6% on N6 (mostly p), and 5% on the half of the atoms that is furthest from the defect.", "bonds_and_near_distances_that_change_most_Å_from_+3_to_+2": ["Ga5–N3 2.523 → 2.343", "Ga1–Ga2 2.458 → 2.349", "Ga1–Ga3 2.455 → 2.348", "N4–Ga1 1.930 → 2.033", "Ga6–N5 2.006 → 1.949", "N6–Ga7 2.004 → 1.949"], "columns": "atom | place at x = 0, in Å from the defect's middle | move to x = 1, in Å | moments at x = 0 and 1, in μB | Bader charges likewise", "nearest_atoms": ["Si1 | -0.01 -1.07 -0.74 | 0.00 0.02 -0.02 | 0.00 0.03 | 2.25 2.18", "Ga1 | 0.00 0.53 0.72 | 0.00 0.12 -0.15 | 0.00 0.29 | 0.42 0.20", "N1 | -1.60 -1.74 -0.48 | 0.01 0.01 -0.01 | 0.00 0.01 | -1.94 -1.94", "N2 | 1.59 -1.74 -0.47 | 0.00 0.00 -0.01 | 0.00 0.01 | -1.94 -1.94", "N3 | 0.00 -0.75 -2.55 | 0.00 -0.03 -0.08 | 0.00 0.00 | -1.93 -1.92", "N4 | 0.00 -0.45 2.38 | -0.01 0.01 -0.10 | 0.00 0.01 | -1.64 -1.63", "Ga2 | -1.68 2.30 0.45 | -0.05 -0.07 0.00 | 0.00 0.13 | 1.40 1.30", "Ga3 | 1.68 2.30 0.46 | 0.05 -0.07 0.00 | 0.00 0.13 | 1.40 1.30", "Ga4 | 0.00 1.18 -2.61 | 0.00 -0.01 0.13 | 0.00 0.01 | 1.63 1.61", "N5 | 3.10 1.19 -0.28 | 0.12 0.01 -0.01 | 0.00 0.07 | -1.65 -1.66", "N6 | -3.10 1.19 -0.29 | -0.12 0.01 -0.01 | 0.00 0.07 | -1.65 -1.66", "Ga5 | 0.01 -0.70 -5.07 | 0.00 0.00 0.10 | 0.00 0.00 | 1.65 1.66", "Ga6 | 4.77 2.11 0.35 | 0.04 0.00 0.00 | 0.00 0.01 | 1.69 1.69", "Ga7 | -4.77 2.10 0.33 | -0.05 0.01 0.00 | 0.00 0.01 | 1.69 1.69"]}, "curves_in_HSE06": {"columns": "x | Q in u½Å | the cell's energy in eV above its own minimum, of Si_N(+3) | of Si_N(+2). Brackets mark a point that the curve leaves out, as one charge's electrons are changing their state there or before it, and a dash one that wasn't obtained.", "points": ["-2.26 | -6.48 | 2.602 | –", "-1.67 | -4.77 | 1.403 | (2.978)", "-1.10 | -3.14 | 0.603 | (2.094)", "-0.54 | -1.53 | 0.142 | 1.161", "0.00 | 0.00 | 0.000 | 0.500", "0.25 | 0.72 | 0.031 | 0.283", "0.50 | 1.43 | 0.122 | 0.127", "0.75 | 2.15 | 0.273 | 0.032", "1.00 | 2.87 | 0.483 | 0.000", "1.53 | 4.37 | 1.112 | 0.143", "2.07 | 5.94 | 2.034 | 0.607", "2.62 | 7.50 | 3.223 | 1.411", "3.17 | 9.10 | (4.714) | 2.622"]}, "host_crystal": {"primitive_cell_Å": ["3.1839 0.0000 0.0000", "-1.5920 2.7574 0.0000", "0.0000 0.0000 5.1846"], "supercell_matrix": [[3, -1, 1], [-2, -3, 2], [1, -2, -2]], "nearest_image_Å": 12.6, "means_over_directions_in_r²SCAN": {"optical_permittivity": 5.43, "static_permittivity": 9.95, "mean_longitudinal_optical_phonon_meV": 91}, "masses_of_one_band_and_valley_in_HSE06": {"electron": {"density_of_states": 0.2, "harmonic_mean": 0.2}, "hole": {"density_of_states": 1.4, "harmonic_mean": 0.51}}}, "notes_on_the_results": {"notes_with_values_in_HSE06_unless_they_name_another_method": ["In Si_N(+3), Si has left its site.", "Si_N(+3) is never the lowest charge (a negative U), by at least 0.11 eV: +5 and 0 are equal at 1.23 eV from the valence band's edge.", "The search for starts, in HSE06 or r²SCAN, met a state well under its own lowest Si_N(+3), at this charge or another, in which the host had rearranged further or another defect had formed. That state wasn't taken as a start.", "In Si_N(+2), Si has left its site.", "Si_N(+2) is never the lowest charge (a negative U), by at least 0.36 eV: +5 and 0 are equal at 1.23 eV from the valence band's edge.", "The search for starts, in HSE06 or r²SCAN, met a state well under its own lowest Si_N(+2), at this charge or another, in which the host had rearranged further or another defect had formed. That state wasn't taken as a start."]}, "run_times": ["HSE06 relaxation and search for lower electronic states in our DFT code, 3 runs (156 atoms): 22 to 27 s each on one H100.", "HSE06 in our DFT code: both charges' relaxations, the points of both curves, and the searches for lower electronic states (156 atoms): 162 s on one H100.", "HSE06 relaxation of the perfect supercell, and band edges in the primitive cell, in our DFT code (156 atoms): 19 s on one H200.", "HSE06 electron–phonon couplings with the band edges in our DFT code (156 atoms): 126 s on one H100.", "DD-r²SCAN in our DFT code: both charges' relaxations, the points of both curves, and the searches for lower electronic states (156 atoms): 283 s on one H100.", "DD-r²SCAN relaxation of the perfect supercell, and band edges in the primitive cell, in our DFT code (156 atoms): 17 s on one H200.", "HISS in our DFT code: both charges' relaxations, the points of both curves, and the searches for lower electronic states (156 atoms): 258 s on one H100.", "HISS relaxation of the perfect supercell, and band edges in the primitive cell, in our DFT code (156 atoms): 28 s on one H200.", "r²SCAN in our DFT code: both charges' relaxations, the points of both curves, and the searches for lower electronic states (156 atoms): 532 s on 32 vCPUs (AMD EPYC).", "r²SCAN relaxation of the perfect supercell, and band edges in the primitive cell, in our DFT code (156 atoms): 12 s on one H200."]}